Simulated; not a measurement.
{"fragment": "SiF2", "formula": "SiF2", "face": "CoSi₂(110)", "about": "Part of a network of reactions for the thermal atomic layer deposition of CoSi2 on itself. The slab was cut from the crystal at rev-vdW-DF2's lattice (a = 5.349 Å), and is 7.6 Å thick, with its lowest 60% of atoms held and Co and Si outermost. In rev-vdW-DF2 its surface energy is 16% above that of the lowest face that was tried, (111), at chemical potentials midway between those of the film's equilibria with its two neighbouring solids. In rev-vdW-DF2's tests of this slab with Cl, CO and an adatom, a finer k-mesh than the energies' moved an energy of adsorption by up to 0.03 eV (1.8%), a wider cell (where the site was the same) by 0.02 eV (1.3%), and more held layers by 0.03 eV (1.8%), where the percentages are of those energies' mean size.", "method": "Plane-wave PAW DFT. rev-vdW-DF2 made the structures and vibrations, from starts that learned potentials proposed, and r²SCAN+rVV10, optB88-vdW and RPBE are single points on those structures. optB88-vdW is close kin to rev-vdW-DF2, so their agreement shows little, and RPBE has no dispersion, so it binds large fragments too weakly. A star marks what is adsorbed. Each fragment is alone in its cell on a clean face, where a film that grows is crowded and rough. Energies are electronic, with no zero-point energy unless they say so. The slab is Co30Si60, with its lowest 54 atoms held, in a cell of 1.21 nm² by 25 Å, with a dipole correction. Its k-mesh is 2×2 shifted for structures and 3×3 shifted for energies, which are extrapolated from a Gaussian smearing of 0.2 eV. Each energy had a search for lower electronic states. rev-vdW-DF2's also tested for a magnet, and the other methods have spin only where it found one. Free molecules and solids were relaxed in rev-vdW-DF2 too, in cells and meshes of their own, and each method has one cutoff for them and the slab. Atoms count as bonded within 1.22 times the sum of their covalent radii plus 0.1 Å, and hollows of different stacking aren't told apart. Wavenumbers are with the slab held still, so by the reduced mass the stretch of a bond to one of its atoms is too low, by up to about half where that atom is much the lighter.", "search": "The learned potential PET-MAD relaxed 112 starts, which were made by docking it at random sites. It then tried 64 changes to the lowest. Another learned potential relaxed 144 more starts. DFT relaxed 3 of the proposed structures.", "known_errors": ["Against 9 binding energies of H, O and small molecules on Ru, Rh and Ir, derived from measurements, the mean absolute error was 0.33 eV (29% of the mean size) in rev-vdW-DF2, 0.49 (43%) in r²SCAN+rVV10, 0.33 (29%) in optB88-vdW and 0.29 (25%) in RPBE. In rev-vdW-DF2, all of them were too strong. RPBE's error is mostly that of NH₃ and two alkanes, which it binds too weakly or not at all. In rev-vdW-DF2, 7 differences between them of over 0.2 eV (0.61 on average) were 25% off, and 100% had the right sign. So rev-vdW-DF2 missed our pass mark (0.2 eV and 25%, with differences under 50% off and 85% right in sign). Trends between faces are barely tested. No measured case had a halogen, a precursor or a large ligand, or was on Mo or a compound.", "A random 75 early fragments were searched again, about three times as hard and from another seed. In rev-vdW-DF2 that found a state over 0.1 eV lower (3% of a mean formation energy) in 6 of them, by at most 0.8 eV. The larger ones among them had had about 50 to 65 starts on PET-MAD, where later ones have 112."], "first_starts_that_became_something_else_on_PET-MAD": {"SiF* + F*": 7}, "adsorption_energy_eV": {"reaction": "SiF2(g) → SiF2*", "rev-vdW-DF2": -1.94, "r²SCAN+rVV10": -2.45, "optB88-vdW": -1.9, "RPBE": -1.5, "range": "0.95 eV, 49% of their mean size (0.55 eV without RPBE)", "signs": "agree"}, "formation_energy_eV": {"reaction": "2 HF(g) + SiH4(g) → SiF2* + 3 H2(g)", "rev-vdW-DF2": -3.03, "r²SCAN+rVV10": -3.3, "optB88-vdW": -3.09, "RPBE": -2.39, "range": "0.91 eV, 31% of their mean size (0.27 eV without RPBE)", "signs": "agree"}, "desorption": {"about": "Whole, by detailed balance with an ideal gas, assuming that every collision sticks with no barrier, on 15 sites a nm². It may react sooner. The adsorbate's atoms vibrate harmonically on a rigid slab, with imaginary modes and those under 50 cm⁻¹ raised to that, which understates the entropy of what is loosely bound.", "°C": [200, 300, 400], "rev-vdW-DF2_zero_point_change_on_adsorbing_eV": 0.06, "free_energy_of_adsorption_at_10_Pa_eV": {"rev-vdW-DF2": [-0.65, -0.4, -0.16], "r²SCAN+rVV10": [-1.16, -0.91, -0.66], "optB88-vdW": [-0.61, -0.36, -0.12], "RPBE": [-0.22, 0.03, 0.28]}, "log10_rate_constant_per_s": {"rev-vdW-DF2": [-3.0, 0.4, 2.8], "r²SCAN+rVV10": [-8.4, -4.1, -1.1], "optB88-vdW": [-2.5, 0.8, 3.1], "RPBE": [1.6, 4.2, 6.0], "range": [10.0, 8.3, 7.1], "range_without_RPBE": [5.9, 4.9, 4.2]}}, "in_rev-vdW-DF2": {"bonded": "Si to 1 Co and 1 Si", "bonds_to_the_slab_Å": {"Si2–Co(s)": [2.18], "Si2–Si(s)": [2.44]}, "own_bonds_Å": {"F1–Si2": 1.61, "Si2–F3": 1.6}, "bader_charge_e": 0.08, "bader_charges_e": {"F1": -0.86, "Si2": 1.79, "F3": -0.85}, "work_function_eV": {"clean": 5.09, "with_it": 5.37}, "d_band_centre_of_the_bonded_atoms_when_clean_eV": -1.17, "largest_move_of_a_slab_atom_Å": 0.17, "wavenumbers_cm-1": "46 86 92 165 198 224 371 826 857", "poses_and_their_eV_above_it_on_the_structures_mesh": [["Si to 1 Co and 1 Si", 0.0], ["Si to 1 Co", 0.09]], "structure_Å": "F1 0.00 0.00 2.70; Si2 -0.94 -1.05 1.93; F3 -1.36 -2.05 3.11; Co(s) -2.04 -0.81 0.06; Si(s) -0.03 -2.30 0.05"}, "run_times": ["a search for a fragment's poses with the learned potential PET-MAD (93 atoms): 943 s on 16 vCPUs (Intel Xeon).", "relaxations with a learned potential, and not DFT (93 atoms): 22 s on one shared H100.", "rev-vdW-DF2 relaxation of a slab, 4 runs (90 to 93 atoms): 25 to 138 s each on 16 vCPUs (AMD EPYC, Intel Xeon).", "rev-vdW-DF2 single point on a slab, with a search for lower electronic states, 4 runs (90 to 93 atoms): 59 to 470 s each on 16 vCPUs (AMD EPYC, Intel Xeon).", "r²SCAN+rVV10 single point on a slab, with a search for lower electronic states, 2 runs (90 to 93 atoms): 132 to 320 s each on 16 vCPUs (AMD EPYC, Intel Xeon).", "optB88-vdW single point on a slab, with a search for lower electronic states, 2 runs (90 to 93 atoms): 140 to 154 s each on 16 vCPUs (Intel Xeon).", "RPBE single point on a slab, with a search for lower electronic states, 2 runs (90 to 93 atoms): 38 to 40 s each on 16 vCPUs (AMD EPYC, Intel Xeon).", "rev-vdW-DF2 force constants of an adsorbate by finite differences in the DFT code (93 atoms): 204 s on 16 vCPUs (AMD EPYC)."]}